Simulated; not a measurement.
{"formula": "Ag2HgSnTe3S", "space_group": "Cm", "property": "point defect", "of": {"defect": "Te on S's site"}, "method": {"name": "HSE06 supercell at one k-point, with the atoms held where r²SCAN+rVV10 left them after a search in PBEsol, and corrected for its size", "program": "VASP 6.6.1, with our DFT code for the band gap and the permittivities, and pydefect 0.10.1 for the correction"}, "notes": ["An electron that might trap itself beside it wasn't sought. Only the nearest neighbours are listed, so longer bonds may be left out.", "The remaining notes are on the crystal's structure and ground state.", "The ground state's two gaps alone don't show whether spin–orbit coupling has inverted the bands.", "r²SCAN+rVV10 puts Cu's and Ag's filled d levels too high, so such a compound's gap is typically 0.6 to 1.1 eV too narrow, and can close."], "caution": "Some of these results are doubtful; see the notes after them.", "structure": {"cell": {"a": 8.739, "b": 8.94, "c": 7.628, "beta": 124.69}, "sites": [["Ag", "4b", 0, 0.219, 0], ["Hg", "2a", 0.5279, 0, 0.4713], ["Sn", "2a", 0.0243, 0, 0.4622], ["Te", "2a", 0.6351, 0, 0.1879], ["Te", "4b", 0.1214, 0.2446, 0.7298], ["S", "2a", 0.1451, 0, 0.2423]], "relaxed_in": "r²SCAN+rVV10", "starting_structure": "a calculated one from the Open Quantum Materials Database"}, "values": {"host_band_gap_eV": 0.55, "stable_charges": [0], "transition_levels": []}, "ground_state": {"method": "r²SCAN+rVV10", "program": "our DFT code", "energy_above_hull_meV_per_atom": 46, "magnetic_order": "none"}, "notes_on_the_results": {"notes": ["Charges from +2 to −2 were calculated, in a supercell of 48 atoms whose images lie 11.8 Å apart. There, at one mean-value k-point, away from Γ, VASP relaxed 15 defect structures with PBEsol, and then, with r²SCAN+rVV10, the best at each charge that the defect held. A relaxation stops, often at its first step in the second functional, once it is predicted to gain under 4 meV more in the first or 8 meV in the second, and that gain is counted. One that runs out of steps may have up to 50 meV left. The size correction (after Kumagai and Oba) uses a static permittivity of 12.9 to 16.4 by axis, from our DFT code's perturbation theory with r²SCAN. That functional gives this crystal a direct gap of only 0.28 eV, so the permittivity is a rough one, from a coarse k-mesh that avoids the points of high symmetry.", "VASP then ran HSE06 on one of the defect's structures and on the perfect cell, with the atoms held. Those are the states that were stable in r²SCAN or might become so, and the hybrid hasn't tested any other charge. The valence-band top is the perfect cell's highest level, moved by r²SCAN's step from its k-point to the true top, and the gap of 0.6 eV is HSE06's by our DFT code. These values leave out spin–orbit coupling, which narrows the ground state's gap by 0.10 eV.", "The defect is neutral at every Fermi level, with no level found in the gap. No positive state was found to be stable in the gap. No negative state was found to be stable in the gap.", "Counting from the valence-band top, the study from r²SCAN+rVV10's energies, in the same gap, has no level in the gap.", "At a charge of 0, it has 2 Ag at 2.71 Å, 1 Sn at 2.74 Å and 1 Hg at 2.87 Å, where S had 1 Sn at 2.44 Å, 2 Ag at 2.49 Å and 1 Hg at 2.75 Å."], "on_the_method": {"known_error": "This sort of defect wasn't checked systematically, but donors' levels deeper than 0.1 eV were 0.3 eV from measured ones on average, and anion vacancies' 0.5 eV."}}, "run_times": {"this_property": ["Our DFT code, r²SCAN single point, 2 runs (8 atoms): 10 s (36 k-points) and 34 s (144 k-points) on 4 vCPUs (Intel Xeon).", "Our DFT code, r²SCAN single point with band energies (8 atoms, 100 k-points, bands at 147 k-points): 38 s on 16 vCPUs (Intel Xeon).", "Our DFT code, r²SCAN single point with band energies, 3 runs (8 atoms, 100 k-points): from 17 s (bands at 15 k-points) to 20 s (bands at 20 k-points) on 4 vCPUs, summing to 56 s.", "Our DFT code, HSE06 single point with band energies, 2 runs (8 atoms, 75 k-points): 3.3 min (bands at 5 k-points) and 3.8 min (bands at 4 k-points) on 16 vCPUs (AMD EPYC).", "Our DFT code, HSE06 single point (8 atoms, 75 k-points): 2.4 min on 16 vCPUs (AMD EPYC).", "Our DFT code, r²SCAN single point with band energies (8 atoms, 75 k-points, bands at 4 k-points): 21 s on 4 vCPUs (AMD EPYC).", "Our DFT code, r²SCAN DFPT permittivity and Born charges with their ground state (8 atoms, 32 k-points): 2.2 min on 16 vCPUs (AMD EPYC).", "Our DFT code, r²SCAN DFPT Γ-point phonons with their ground state (8 atoms, 32 k-points): 12 min on 16 vCPUs (AMD EPYC).", "pydefect, finite-size charge corrections, 12 runs: 2 s each on 4 vCPUs (Intel Xeon), summing to 24 s.", "Its runs, timed or not, include those on the perfect crystal, and the semilocal search for the defect's structures."]}}